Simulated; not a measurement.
{"material": "amorphous Sc₀.₆B₀.₄O₁.₅ on 4H-SiC", "family": "amorphous insulators on GaN and silicon carbide", "design": {"channel": "4H-SiC", "host": "Sc", "guest": "B", "share": 0.4, "nitrogen": 0}, "what": "one cell of amorphous Sc₀.₆B₀.₄O₁.₅", "formula": "Sc28B18O69", "method": "Quenched from the melt with the learned potential PET-MAD, which also gave the vibrations, and relaxed with its cell in r²SCAN (our DFT code). The gap with vibrations is from one snapshot, so its difference from the gap at rest is noisy. A gap is at Γ. It passes over one filled level for every 20 anions, and up to as many empty ones that are spread over fewer than ten atoms. The optical permittivity is from r²SCAN in VASP.", "check_against_measurements": {"summary": "Barriers for holes were compared with 18 photoemission values from three groups, mostly of simple oxides on GaN. A change of insulator within one group's values was 0.63 eV off, against 1.03 eV for predicting no change, but among the metal oxides alone it was hardly better than predicting no change. Barriers for electrons failed the same check (1.6 eV off, no better than no change), and oxynitrides, the interface's own dipole and the other properties are unchecked.", "properties": {"barrier for holes": {"bar": "missed, with an error in a change of 0.63 eV, where 0.5 was allowed and predicting no change gives 1.03", "least_change_taken_as_resolved": "0.65 eV"}}, "failed": {"barrier for electrons": "an error in a change of 1.63 eV, against a bar of 0.50 and 1.60 for predicting no change"}}, "known_limit": "Against 12 measured cases on GaN and SiC, ten of this method's conduction edges were within about 0.8 eV, as often high as low. MgO's was about 3 eV too low, and that of an oxide of Al and Ti 1.5 eV too high. So a change in the barrier for electrons between insulators was no better than predicting none.", "caveats": ["By our own rule, a cell is partly crystallised if its cations' strongest Bragg peak is over half a perfect crystal's. Glassy ones have 0.15 to 0.4 of it, and some lie between.", "The hybrid's gaps of these glasses can miss those of real films by about 2 eV either way. Silica's is 9.9 eV against a measured 8.9 (Afanas'ev and Stesmans, 2000), and MgO's barriers on GaN are 2.3 eV for holes and 0.1 for electrons, against a measured 1.2 and 2.8 (Supardan and colleagues, 2019)."], "quench_ps": 14.1, "partly_crystallised": false, "density_g_cm3": 2.737, "optical_permittivity_zz": 3.081, "gap_ev": {"r2scan": 4.497, "hse06": 5.806, "dielectric_dependent_pbe0": 7.354, "dielectric_dependent_pbe0_with_vibrations": 7.042}, "cations": {"B": {"anions_around": 3.0, "median_bond_angstrom": 1.363}, "Sc": {"anions_around": 6.286, "median_bond_angstrom": 2.14}}, "largest_force_left_ev_angstrom": 0.047, "structure_from_learned_potential": {"lattice_angstrom": [[11.64, 0.0, 0.0], [0.0, 11.64, 0.0], [0.0, 0.0, 11.64]], "sites_fractional": [["O", 0.4881, 0.9667, 0.2659], ["O", 0.4299, 0.1245, 0.4536], ["O", 0.7772, 0.7052, 0.2401], ["O", 0.7018, 0.6088, 0.8859], ["Sc", 0.4447, 0.8147, 0.994], ["Sc", 0.2991, 0.8886, 0.6092], ["B", 0.7138, 0.7085, 0.944], ["Sc", 0.5401, 0.3515, 0.1763], ["O", 0.3844, 0.5198, 0.5267], ["Sc", 0.7479, 0.074, 0.2644], ["O", 0.6645, 0.3507, 0.0595], ["Sc", 0.4733, 0.1018, 0.1276], ["Sc", 0.5619, 0.6434, 0.7995], ["O", 0.1944, 0.0517, 0.5203], ["B", 0.5612, 0.4099, 0.7485], ["Sc", 0.9916, 0.069, 0.4954], ["B", 0.3892, 0.5732, 0.9557], ["O", 0.3614, 0.7348, 0.5956], ["O", 0.0707, 0.0701, 0.3221], ["B", 0.3487, 0.6112, 0.1298], ["O", 0.5932, 0.5081, 0.2571], ["B", 0.1764, 0.1313, 0.6056], ["O", 0.0155, 0.8932, 0.4615], ["B", 0.0932, 0.966, 0.7519], ["O", 0.8082, 0.7468, 0.0012], ["O", 0.4448, 0.1702, 0.8184], ["B", 0.8673, 0.7784, 0.2605], ["Sc", 0.1, 0.2235, 0.7963], ["O", 0.6287, 0.5754, 0.4407], ["O", 0.7994, 0.3283, 0.9273], ["O", 0.1457, 0.7792, 0.5733], ["O", 0.0351, 0.0452, 0.8131], ["O", 0.6052, 0.1856, 0.2371], ["B", 0.9056, 0.3079, 0.8807], ["O", 0.569, 0.799, 0.4153], ["O", 0.2852, 0.538, 0.1945], ["O", 0.2065, 0.9362, 0.7644], ["O", 0.4634, 0.2576, 0.045], ["O", 0.8307, 0.067, 0.5795], ["Sc", 0.3496, 0.4794, 0.3519], ["Sc", 0.1386, 0.4534, 0.9628], ["Sc", 0.8953, 0.626, 0.0961], ["O", 0.6096, 0.0737, 0.0004], ["Sc", 0.5194, 0.9613, 0.4651], ["O", 0.4399, 0.5631, 0.0663], ["O", 0.8729, 0.8904, 0.2846], ["O", 0.2264, 0.3344, 0.0455], ["O", 0.6708, 0.9402, 0.175], ["Sc", 0.349, 0.316, 0.9001], ["O", 0.183, 0.5226, 0.3925], ["Sc", 0.4269, 0.1669, 0.6361], ["B", 0.1851, 0.2256, 0.0338], ["Sc", 0.7241, 0.9376, 0.9867], ["O", 0.4189, 0.6678, 0.8932], ["O", 0.4441, 0.9851, 0.6388], ["O", 0.0608, 0.5665, 0.0818], ["O", 0.0049, 0.354, 0.9197], ["O", 0.5206, 0.3839, 0.8529], ["Sc", 0.2102, 0.0309, 0.1113], ["B", 0.9682, 0.1108, 0.2838], ["O", 0.5265, 0.7926, 0.1744], ["Sc", 0.1278, 0.6029, 0.2473], ["O", 0.6602, 0.3733, 0.399], ["Sc", 0.5091, 0.6767, 0.5264], ["O", 0.9169, 0.2309, 0.7932], ["O", 0.6187, 0.786, 0.939], ["O", 0.5869, 0.7467, 0.6746], ["O", 0.2318, 0.9304, 0.249], ["Sc", 0.5624, 0.2347, 0.4072], ["O", 0.4403, 0.3399, 0.3222], ["O", 0.4488, 0.8977, 0.8443], ["O", 0.3077, 0.5014, 0.922], ["Sc", 0.8493, 0.0705, 0.7623], ["B", 0.5667, 0.8997, 0.2083], ["O", 0.5998, 0.1992, 0.5893], ["O", 0.6531, 0.3623, 0.6956], ["B", 0.7275, 0.0328, 0.5316], ["O", 0.3967, 0.6568, 0.3648], ["O", 0.2016, 0.3541, 0.8159], ["O", 0.3627, 0.9759, 0.0296], ["O", 0.0699, 0.1815, 0.6117], ["Sc", 0.3559, 0.81, 0.2834], ["B", 0.9516, 0.013, 0.0916], ["Sc", 0.3434, 0.0325, 0.8546], ["B", 0.7671, 0.3932, 0.0244], ["B", 0.6304, 0.4799, 0.3699], ["B", 0.6546, 0.2425, 0.683], ["O", 0.4099, 0.339, 0.6224], ["O", 0.5074, 0.5058, 0.6883], ["O", 0.0276, 0.926, 0.6559], ["Sc", 0.6056, 0.2284, 0.9272], ["B", 0.0621, 0.8577, 0.562], ["O", 0.3227, 0.7246, 0.1158], ["O", 0.0457, 0.9467, 0.1146], ["Sc", 0.6161, 0.6823, 0.2937], ["O", 0.1096, 0.1718, 0.0986], ["O", 0.6813, 0.0662, 0.4234], ["O", 0.7392, 0.9511, 0.8159], ["O", 0.2343, 0.161, 0.9396], ["O", 0.3221, 0.1276, 0.2072], ["B", 0.4258, 0.4505, 0.6096], ["Sc", 0.5874, 0.9078, 0.736], ["O", 0.8256, 0.4783, 0.0735], ["O", 0.8912, 0.1453, 0.365], ["O", 0.6592, 0.9553, 0.5834], ["Sc", 0.2463, 0.6641, 0.4803], ["O", 0.6944, 0.1749, 0.7695], ["O", 0.8776, 0.006, 0.0038], ["Sc", 0.0657, 0.8769, 0.2863], ["Sc", 0.2896, 0.059, 0.3618], ["O", 0.9144, 0.095, 0.1777], ["O", 0.253, 0.1512, 0.6916], ["O", 0.3498, 0.9048, 0.4368], ["O", 0.9748, 0.7201, 0.238], ["O", 0.1839, 0.7411, 0.3315]]}, "structure_after_r2scan": {"lattice_angstrom": [[11.346, 0.369, -0.334], [0.369, 11.843, -0.191], [-0.334, -0.191, 11.57]], "sites_fractional": [["O", 0.4814, 0.96, 0.2718], ["O", 0.422, 0.124, 0.456], ["O", 0.7698, 0.7056, 0.2362], ["O", 0.7347, 0.6132, 0.9262], ["Sc", 0.438, 0.8127, 0.984], ["Sc", 0.3077, 0.8922, 0.6067], ["B", 0.7258, 0.7242, 0.961], ["Sc", 0.5529, 0.3348, 0.1948], ["O", 0.4121, 0.522, 0.5186], ["Sc", 0.7411, 0.0527, 0.2757], ["O", 0.6862, 0.3205, 0.0901], ["Sc", 0.4682, 0.0991, 0.1307], ["Sc", 0.5853, 0.633, 0.8144], ["O", 0.1901, 0.051, 0.5232], ["B", 0.5656, 0.402, 0.762], ["Sc", 0.9822, 0.0689, 0.5034], ["B", 0.3887, 0.5774, 0.9399], ["O", 0.3812, 0.7408, 0.5895], ["O", 0.0656, 0.0805, 0.3223], ["B", 0.3501, 0.6201, 0.1135], ["O", 0.5659, 0.5013, 0.2651], ["B", 0.1728, 0.1318, 0.6078], ["O", 0.0149, 0.8994, 0.4489], ["B", 0.0999, 0.9665, 0.7464], ["O", 0.817, 0.7751, 0.0161], ["O", 0.4445, 0.1783, 0.8224], ["B", 0.8588, 0.7789, 0.2466], ["Sc", 0.0954, 0.227, 0.7953], ["O", 0.6514, 0.5646, 0.4395], ["O", 0.7936, 0.3316, 0.9365], ["O", 0.1556, 0.7829, 0.5627], ["O", 0.0411, 0.0427, 0.8137], ["O", 0.5967, 0.1679, 0.2499], ["B", 0.896, 0.317, 0.8786], ["O", 0.5815, 0.7909, 0.4221], ["O", 0.294, 0.5501, 0.179], ["O", 0.2175, 0.9386, 0.7599], ["O", 0.4642, 0.2591, 0.0556], ["O", 0.8306, 0.0599, 0.5965], ["Sc", 0.3694, 0.4873, 0.3367], ["Sc", 0.1321, 0.4623, 0.9479], ["Sc", 0.882, 0.614, 0.0846], ["O", 0.5974, 0.0713, 0.9983], ["Sc", 0.5208, 0.9554, 0.4656], ["O", 0.4454, 0.5738, 0.0518], ["O", 0.8592, 0.8926, 0.2688], ["O", 0.2148, 0.3422, 0.0436], ["O", 0.6515, 0.9392, 0.1639], ["Sc", 0.3505, 0.3187, 0.9073], ["O", 0.1995, 0.5348, 0.3775], ["Sc", 0.4251, 0.1699, 0.6387], ["B", 0.1773, 0.2352, 0.0307], ["Sc", 0.723, 0.9431, 0.9902], ["O", 0.4228, 0.6626, 0.8739], ["O", 0.4497, 0.9887, 0.6389], ["O", 0.0522, 0.5696, 0.069], ["O", 0.9887, 0.3826, 0.8955], ["O", 0.5266, 0.3821, 0.8659], ["Sc", 0.2006, 0.0374, 0.099], ["B", 0.9546, 0.116, 0.2874], ["O", 0.5219, 0.788, 0.1728], ["Sc", 0.1306, 0.6093, 0.2335], ["O", 0.6565, 0.3605, 0.3882], ["Sc", 0.5307, 0.6716, 0.5311], ["O", 0.9117, 0.2266, 0.8041], ["O", 0.6189, 0.7857, 0.9373], ["O", 0.6094, 0.7262, 0.6887], ["O", 0.2234, 0.9359, 0.2371], ["Sc", 0.5533, 0.2277, 0.4175], ["O", 0.4335, 0.3305, 0.3236], ["O", 0.4476, 0.8957, 0.8376], ["O", 0.3013, 0.5098, 0.9127], ["Sc", 0.8519, 0.0627, 0.7929], ["B", 0.557, 0.8942, 0.2058], ["O", 0.6021, 0.1892, 0.5984], ["O", 0.6583, 0.3477, 0.7102], ["B", 0.7288, 0.0204, 0.5453], ["O", 0.4096, 0.6639, 0.3602], ["O", 0.1985, 0.3513, 0.8132], ["O", 0.3603, 0.9751, 0.0255], ["O", 0.0625, 0.1859, 0.6136], ["Sc", 0.3513, 0.8129, 0.2753], ["B", 0.9397, 0.0373, 0.0825], ["Sc", 0.349, 0.0398, 0.8529], ["B", 0.7742, 0.378, 0.0483], ["B", 0.6305, 0.4707, 0.371], ["B", 0.6573, 0.2301, 0.6969], ["O", 0.416, 0.3435, 0.6157], ["O", 0.5162, 0.4994, 0.7009], ["O", 0.0323, 0.9289, 0.6468], ["Sc", 0.6101, 0.2241, 0.941], ["B", 0.0669, 0.8618, 0.5504], ["O", 0.3149, 0.7314, 0.099], ["O", 0.0331, 0.9624, 0.1035], ["Sc", 0.6115, 0.6751, 0.2961], ["O", 0.0945, 0.1847, 0.0824], ["O", 0.6793, 0.0496, 0.4335], ["O", 0.7403, 0.9397, 0.8219], ["O", 0.2352, 0.1669, 0.9417], ["O", 0.3111, 0.1265, 0.2045], ["B", 0.4404, 0.451, 0.6069], ["Sc", 0.5925, 0.8941, 0.7369], ["O", 0.828, 0.4631, 0.1021], ["O", 0.8751, 0.1399, 0.3711], ["O", 0.666, 0.9419, 0.5912], ["Sc", 0.2611, 0.6718, 0.4691], ["O", 0.6922, 0.1633, 0.787], ["O", 0.866, 0.0416, 0.9854], ["Sc", 0.0597, 0.881, 0.272], ["Sc", 0.2768, 0.0604, 0.3584], ["O", 0.8955, 0.104, 0.1781], ["O", 0.2535, 0.1505, 0.6965], ["O", 0.3472, 0.9063, 0.4327], ["O", 0.9705, 0.7243, 0.2234], ["O", 0.1857, 0.7491, 0.3182]]}, "run_times": ["r²SCAN and HSE06 on the channel's crystal in our DFT code (8 atoms): 8 s on 16 vCPUs (Intel Xeon).", "melt, quench and vibrations of the glass with PET-MAD, 6 runs (115 atoms): 1,455 to 3,035 s each on 4 vCPUs (AMD EPYC, Intel Xeon).", "r²SCAN relaxation of the glass in our DFT code, 6 runs (115 atoms): 181 to 1,124 s each on 16 vCPUs (AMD EPYC, Intel Xeon).", "levels of the glass in our DFT code, once with HSE06 and twice with dielectric-dependent PBE0, 6 runs (115 atoms): 339 to 747 s each on 16 vCPUs (AMD EPYC, Intel Xeon).", "melt and quench of the insulator on the channel with PET-MAD, 10 runs (285 atoms): 635 to 2,278 s each on 16 vCPUs (AMD EPYC, Intel Xeon).", "r²SCAN relaxation of the stack in our DFT code, 10 runs (381 atoms): 304 to 565 s each on 16 vCPUs (AMD EPYC, Intel Xeon)."]}